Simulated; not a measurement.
{"material": "P6₃/mmc La(0001) on Cmcm LaRh(001)", "family": "joints between two conductors", "design": {"substrate": "LaRh", "film": "La", "fit": 1}, "method": "One abrupt interface between two stoichiometric slabs in vacuum, at 0 K, with the film strained to the substrate. Indices are on the axes of each space group's standard setting. Each crystal was relaxed beforehand in r²SCAN+rVV10 in VASP. The learned potential PET-MAD ranked its faces and endings, and with D3 chose the arrangement, and but for magnetic metals and some other magnets set the film's thinning and inner displacements and each slab's far face, which DFT holds as they are. r²SCAN+rVV10 in our DFT code (PAW, 480 eV, dipole correction) relaxed up to 6 Å on each side of the interface, and the same atoms of each slab alone, for up to three pairs of endings. The values are those of the pair with the highest work of separation less the cost of its two cuts, which is the potential's less what the bare slabs gain in DFT.", "check_against_measurements": {"summary": "The works were compared with published values for 30 pairs. The 6 pairs of solid elements, whose values rest on estimated surface energies, were 0.27 J/m² off (root mean square), but the 24 of a metal on a carbide, nitride or boride, mostly measured as liquid drops and then raised by 28% (the median by which the solid metals' calculated surface energies exceed their liquids' measured surface tensions), were 1.3 J/m² too high on average, and their differences hardly beat predicting none (1.15 against 1.26 J/m²). The work functions of 41 faces, nearly all of elements, were 0.31 eV off, and 0.11 eV too low on average. Works between other compounds, and the distance, are unchecked. About a fifth of the library was added after this comparison: most of its magnets, ordered alloys and semimetals, every crystal of over 24 atoms, and those with Pr, Nd or a noble gas.", "properties": {"work of separation": {"bar": "missed, with an error in a change of 1.18 J/m², against a bar of 0.45 and 1.44 for predicting no change", "least_change_taken_as_resolved": "1.45 J/m²"}, "contact potential": {"bar": "missed, with an error in a change of 0.41 eV, against a bar of 0.30 and 0.82 for predicting no change", "least_change_taken_as_resolved": "0.45 eV"}}}, "warnings": ["Nothing tests how far the two crystals would react in time, or whether this interface could be grown. Other faces, endings or oxygen contents can give very different values."], "substrate": {"formula": "LaRh", "space_group": "Cmcm", "lattice_lengths_A": [3.966, 11.513, 4.098], "face": "(001)", "cells_in_the_ending": 1, "outer_planes_before_relaxing": "LaRh, LaRh at 2.0 Å", "on_the_relaxed_bare_face": "each element's outermost atom lies at a depth of 0.0 Å for La and 0.1 Å for Rh", "bare_work_function_eV": 3.16}, "film": {"formula": "La", "space_group": "P6_3/mmc", "lattice_lengths_A": [3.75, 3.75, 11.956], "face": "(0001)", "cells_in_the_ending": 1, "outer_planes_before_relaxing": "La, La at 3.0 Å", "note": "The lattice lengths are the unstrained crystal's, and the bare levels the strained film's.", "bare_work_function_eV": 3.35}, "fit": "9 cells of La(0001) on 5 of LaRh(001), with [2-1-10] along [510], in 114.2 Å² and 96 atoms; the film is strained by +2.3% and +1.8% in the plane and −2.1% along its normal", "values": {"work_of_separation_J_per_m2": 2.17, "shortest_distance_across_A": 2.46, "contact_potential_eV": 0.19}, "standard_errors": {}, "definitions": {"work_of_separation_J_per_m2": "The energy to part the interface into two relaxed slabs, with the film still strained.", "shortest_distance_across_A": "The shortest distance between an atom of the substrate and one of the film.", "contact_potential_eV": "The film's work function less the substrate's, on the bare faces that join."}, "search": ["the learned potential PET-MAD, with D3's dispersion, relaxed 32 placings, and has a work of separation of 2.17 J/m² for this one", "LaRh ends, before relaxing and in one cell of its face, in LaRh, LaRh at 2.0 Å", "La ends, before relaxing and in one cell of its face, in La, La at 3.0 Å"], "other_endings": [], "bonding": "shortest distance across 2.46 Å (La–Rh, the film's atom first); contacts within 1.17 times their covalent radii and 0.7 Å of both atoms' shortest: La–Rh 7.9 per nm² at 2.46–3.37 Å, La–La 6.1 per nm² at 3.25–3.77 Å", "structure": {"cell_A": [[-9.915, -5.757, 0.0], [9.915, -5.757, 0.0], [0.0, 0.0, 34.56]], "symbols": "La Rh La Rh La Rh La Rh La Rh La Rh La Rh La Rh La Rh La Rh La Rh La Rh La Rh La Rh La Rh La Rh La Rh La Rh La Rh La Rh La Rh La Rh La Rh La Rh La Rh La Rh La Rh La Rh La Rh La Rh La La La La La La La La La La La La La La La La La La La La La La La La La La La La La La La La La La La La", "substrate_atoms": 60, "positions_from_the_learned_potential_A": [[-1.96, -4.52, 6.67], [7.93, -6.64, 6.86], [5.96, -7.44, 8.67], [-3.92, -4.68, 8.74], [-1.96, -4.23, 10.72], [7.97, -6.84, 10.76], [6.02, -7.35, 12.68], [-3.85, -4.76, 12.77], [-1.98, -4.29, 14.87], [7.93, -6.76, 15.02], [5.87, -7.38, 16.61], [-4.28, -4.75, 17.12], [2.01, -4.52, 6.67], [-7.93, -6.64, 6.86], [0.02, -1.68, 8.67], [0.05, -4.68, 8.74], [2.01, -4.23, 10.72], [-7.89, -6.84, 10.76], [-0.03, -1.6, 12.7], [-0.06, -4.75, 12.78], [1.89, -4.25, 14.66], [-7.92, -6.72, 14.76], [0.07, -1.6, 16.62], [0.2, -4.75, 17.09], [-5.92, -4.52, 6.67], [3.97, -6.64, 6.86], [2.0, -7.44, 8.67], [-7.89, -4.68, 8.74], [-5.92, -4.23, 10.72], [4.0, -6.84, 10.76], [1.96, -7.37, 12.67], [-7.96, -4.7, 12.71], [-5.84, -4.25, 14.62], [4.0, -6.74, 14.69], [2.09, -7.51, 16.45], [-7.27, -4.72, 17.03], [5.97, -4.52, 6.67], [-3.97, -6.64, 6.86], [-5.93, -7.44, 8.67], [4.01, -4.68, 8.74], [5.98, -4.23, 10.72], [-3.93, -6.84, 10.76], [-5.92, -7.38, 12.69], [4.01, -4.7, 12.71], [5.94, -4.27, 14.81], [-3.93, -6.87, 14.86], [-6.04, -7.48, 16.53], [3.29, -4.8, 17.06], [0.02, -10.27, 6.67], [0.0, -6.64, 6.86], [-1.97, -7.44, 8.67], [7.98, -4.68, 8.74], [0.03, -9.99, 10.72], [0.04, -6.84, 10.76], [-1.97, -7.39, 12.72], [7.94, -4.76, 12.84], [0.01, -10.02, 14.81], [-0.04, -6.86, 14.86], [-2.0, -7.42, 16.72], [7.92, -4.77, 17.43], [-0.5, -6.33, 27.89], [1.72, -6.33, 25.17], [0.36, -4.09, 22.33], [1.11, -5.94, 19.3], [-3.8, -8.25, 27.89], [-1.58, -8.25, 25.17], [-2.67, -6.12, 22.16], [-2.17, -8.24, 19.89], [2.81, -4.41, 27.89], [5.03, -4.42, 25.17], [3.98, -2.46, 22.07], [5.0, -4.43, 18.82], [-3.8, -4.41, 27.89], [-1.58, -4.42, 25.17], [-3.04, -2.52, 22.06], [-2.04, -4.26, 18.7], [-7.11, -6.33, 27.89], [-4.89, -6.33, 25.17], [-6.24, -4.15, 22.43], [-5.25, -5.82, 19.4], [-0.5, -2.49, 27.89], [1.72, -2.5, 25.17], [0.65, -0.45, 22.08], [1.64, -2.73, 19.38], [2.81, -8.25, 27.89], [5.03, -8.25, 25.17], [3.8, -6.04, 22.08], [4.17, -8.32, 19.39], [-0.5, -10.17, 27.89], [1.72, -10.17, 25.17], [0.6, -8.21, 22.05], [0.93, -10.15, 18.79], [6.11, -6.33, 27.89], [8.33, -6.33, 25.17], [7.09, -4.28, 22.47], [7.93, -6.21, 19.49]], "relaxed_positions_A": [[-1.96, -4.52, 6.67], [7.93, -6.64, 6.86], [5.96, -7.44, 8.67], [-3.92, -4.68, 8.74], [-1.96, -4.23, 10.72], [7.97, -6.84, 10.76], [6.0, -7.37, 12.72], [-3.89, -4.78, 12.83], [-1.97, -4.22, 14.89], [7.94, -6.81, 14.96], [5.92, -7.32, 16.72], [-4.25, -4.66, 17.23], [2.01, -4.52, 6.67], [-7.93, -6.64, 6.86], [0.02, -1.68, 8.67], [0.05, -4.68, 8.74], [2.01, -4.23, 10.72], [-7.89, -6.84, 10.76], [-0.0, -1.61, 12.72], [-0.04, -4.78, 12.83], [1.91, -4.23, 14.72], [-7.91, -6.76, 14.85], [0.08, -1.54, 16.73], [0.21, -4.76, 17.2], [-5.92, -4.52, 6.67], [3.97, -6.64, 6.86], [2.0, -7.44, 8.67], [-7.89, -4.68, 8.74], [-5.92, -4.23, 10.72], [4.0, -6.84, 10.76], [1.98, -7.4, 12.69], [-7.95, -4.75, 12.8], [-5.85, -4.22, 14.7], [3.98, -6.76, 14.83], [2.08, -7.47, 16.62], [-7.3, -4.77, 17.13], [5.97, -4.52, 6.67], [-3.97, -6.64, 6.86], [-5.93, -7.44, 8.67], [4.01, -4.68, 8.74], [5.98, -4.23, 10.72], [-3.93, -6.84, 10.76], [-5.9, -7.4, 12.7], [4.03, -4.74, 12.81], [5.96, -4.23, 14.87], [-3.96, -6.83, 14.95], [-6.02, -7.5, 16.65], [3.33, -4.75, 17.15], [0.02, -10.27, 6.67], [0.0, -6.64, 6.86], [-1.97, -7.44, 8.67], [7.98, -4.68, 8.74], [0.03, -9.99, 10.72], [0.04, -6.84, 10.76], [-1.97, -7.4, 12.77], [7.95, -4.77, 12.91], [0.01, -9.98, 14.86], [0.01, -6.84, 14.92], [-1.99, -7.31, 16.78], [7.97, -4.8, 17.47], [-0.68, -6.32, 28.09], [1.54, -6.33, 25.37], [0.36, -4.3, 22.48], [1.18, -5.93, 19.49], [-3.99, -8.24, 28.09], [-1.77, -8.25, 25.37], [-2.78, -6.2, 22.33], [-2.01, -8.36, 19.86], [2.62, -4.4, 28.09], [4.84, -4.41, 25.37], [3.86, -2.46, 22.31], [4.96, -4.41, 19.01], [-3.99, -4.4, 28.09], [-1.77, -4.41, 25.37], [-2.95, -2.55, 22.27], [-1.97, -4.25, 18.86], [-7.29, -6.32, 28.09], [-5.07, -6.33, 25.37], [-6.29, -4.42, 22.46], [-5.17, -5.89, 19.46], [-0.68, -2.49, 28.09], [1.54, -2.49, 25.37], [0.46, -0.5, 22.33], [1.62, -2.73, 19.49], [2.62, -8.24, 28.09], [4.84, -8.25, 25.37], [3.71, -6.2, 22.32], [4.33, -8.35, 19.51], [-0.68, -10.16, 28.09], [1.54, -10.17, 25.37], [0.59, -8.25, 22.32], [1.07, -10.15, 19.0], [5.93, -6.32, 28.09], [8.15, -6.33, 25.37], [6.98, -4.44, 22.52], [7.93, -6.17, 19.59]], "largest_force_eV_per_A": 0.059}, "run_times": ["structure search with the learned potential PET-MAD and D3 (96 atoms): 121 s on 16 vCPUs (Intel Xeon).", "r²SCAN+rVV10 relaxation of a slab in our DFT code, 2 runs (36 to 96 atoms): 335 to 4,277 s each on 16 vCPUs (Intel Xeon).", "r²SCAN+rVV10 single point of a slab in our DFT code, 2 runs (36 to 96 atoms): 440 to 2,855 s each on 16 vCPUs (AMD EPYC, Intel Xeon).", "r²SCAN+rVV10 relaxation of a slab in our DFT code (60 atoms): 256 s on 16 vCPUs (Intel Xeon).", "r²SCAN+rVV10 single point of a slab in our DFT code (60 atoms): 156 s on 16 vCPUs (Intel Xeon)."]}